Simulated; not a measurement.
{"formula": "Mg7Ag", "space_group": "Fm-3m", "property": "plasma frequency and Fermi velocity", "method": {"name": "r²SCAN", "program": "The DFT code and BoltzTraP2 26.3.1", "known_error": "In our tests on 28 metals, its plasma frequencies missed the measured ones by 13% in the median and were mostly too high, most of all in the magnets Fe and FeSn, at 1.7 and 2.6 times the measured."}, "notes": ["BoltzTraP2 interpolated the bands from 286 irreducible k-points. The sums over the Fermi surface are at 300 K, without spin–orbit coupling. The plasma frequency is Drude's, unscreened. All electrons are taken to have one mean free path λ, which isn't calculated. Correlations that make electrons heavier are left out."], "caution": "The crystal's structure or ground state is in some doubt; see the notes after the results.", "values": {"plasma_frequency_eV": 7.4, "rms_fermi_velocity_1e5_m_per_s": 10.2, "resistivity_times_mean_free_path_1e-16_ohm_m2": 9.73}, "structure": {"cell": {"a": 8.802}, "sites": [["Mg", "4a", 0, 0, 0], ["Mg", "24d", 0, 0.25, 0.25], ["Ag", "4b", 0.5, 0.5, 0.5]], "relaxed_in": "r²SCAN", "starting_structure": "a calculated one from the Alexandria database"}, "ground_state": {"method": "r²SCAN", "program": "dft", "energy_above_hull_meV_per_atom": 62, "magnetic_order": "none"}, "notes_on_the_results": {"notes": ["On their own k-mesh, these sums have 0.43 states per eV and atom at the Fermi level.", "The remaining notes are on the crystal's structure and ground state.", "Another structure of this formula, one from Alexandria in space group I4/mmm, lies 14 meV per atom below the crystal."]}, "run_times": {"this_property": ["r²SCAN single point with band energies, 3 runs (8 atoms, 7×7×7 k-mesh): from 5 s (bands at 22 k-points) to 10 s (bands at 120 k-points) on 4 vCPUs (AMD EPYC), summing to 21 s.", "r²SCAN single point with band energies, 4 runs (8 atoms, 7×7×7 k-mesh): from 6 s (bands at 286 k-points) to 14 s (bands at 320 k-points) on 16 vCPUs (AMD EPYC), summing to 36 s.", "BoltzTraP2, band interpolation and Boltzmann transport, 4 runs (8 atoms, 7 bands): from 14 s (22 irreducible k-points) to 16 s (286 irreducible k-points) on 4 vCPUs (Intel Xeon), summing to 59 s.", "Together these used 15 vCPU-minutes."]}}